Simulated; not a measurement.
{"formula": "KBiS2", "space_group": "R-3m", "property": "point defect", "of": {"defect": "S vacancy"}, "method": {"name": "r²SCAN+rVV10 supercell at one k-point, searched from several starting structures in PBEsol, corrected for its size, and set against HSE06's band edges", "program": "VASP 6.6.1, with our DFT code for the band edges and the permittivity, and pydefect 0.10.1 for the correction", "known_error": "Seven anion vacancies' levels were 0.6 eV from measured ones on average; formation energies were 0.5 eV off for Schottky and Frenkel pairs, nearly all in halides, and a like calculation of neutral oxygen vacancies was 0.8 eV off."}, "notes": ["Charges from +2 to 0 were calculated, in a supercell of 48 atoms whose images lie 11.3 Å apart. There, at one mean-value k-point, away from Γ, VASP relaxed six defect structures with PBEsol, and then, with r²SCAN+rVV10, the best at each charge that the defect held. A relaxation stops, often at its first step in the second functional, once it is predicted to gain under 4 meV more in the first or 8 meV in the second, and that gain is counted. One that runs out of steps may have up to 50 meV left. The size correction (after Kumagai and Oba) uses a static permittivity of 8 to 60 by axis.", "The remaining notes are on the crystal's structure and ground state.", "Without spin–orbit coupling, the gap in r²SCAN+rVV10 of a compound of Pb, Bi or Po can be far wider than the real one, as it is in PbTe and Bi₂Te₃.", "With spin–orbit coupling a gap in r²SCAN+rVV10 is usually too narrow, so it needn't be nearer the real one than the gap without."], "caution": "Some of these results are doubtful; see the notes after them.", "values": {"host_band_gap_eV": 2.14, "stable_charges": [2, 0], "further_charges_may_be_stable": true, "transition_levels": [{"charges": "+2/0", "above_valence_band_eV": 1.41, "below_conduction_band_eV": 0.73}], "formation_energy_with_fermi_level_at_valence_band_top_eV": {"+2": -1.48, "+1": -0.06, "0": 1.34}, "formation_energy_with_fermi_level_in_mid_gap_eV": 0.66, "growth_for_these_energies": {"favours_the_defect": "most", "chemical_potentials_from_elements_at_0_K_eV": {"S": -1.12}, "in_equilibrium_with": ["elemental Bi", "solid K₃BiS₃"]}, "opposite_growth": {"chemical_potentials_from_elements_at_0_K_eV": {"S": 0.0}, "in_equilibrium_with": ["elemental S"], "adds_to_formation_energy_eV": 1.12}, "capture_of_a_carrier": {"charge_before": 0, "captures": "hole", "zero_phonon_line_eV": 1.4, "relaxation_energy_eV": 0.55, "mean_phonon_energy_meV": 17, "huang_rhys_factor": 32.1, "classical_barrier_to_nonradiative_capture_eV": 0.33, "emission_peak_if_radiative_eV": 0.85, "emission_width_at_300_K_eV": 0.4}}, "structure": {"cell": {"a": 4.105, "c": 22.032}, "sites": [["K", "3a", 0, 0, 0], ["Bi", "3b", 0, 0, 0.5], ["S", "6c", 0, 0, 0.2382]], "relaxed_in": "r²SCAN+rVV10", "starting_structure": "a measured one from the Crystallography Open Database"}, "ground_state": {"method": "r²SCAN+rVV10", "program": "our DFT code", "energy_above_hull_meV_per_atom": 0, "magnetic_order": "none"}, "notes_on_the_results": {"notes": ["Aligned by the mean electrostatic potential, HSE06's valence-band top lies 0.27 eV below r²SCAN+rVV10's, and its conduction-band bottom 0.09 eV above r²SCAN+rVV10's, whose gap is 1.78 eV with the supercell's settings. These values leave out spin–orbit coupling, which narrows the ground state's gap by 0.55 eV. Unless it is said below, a deep level stays put while those edges move, so its depth changes by that edge's shift.", "The level (+2/0) takes more than one electron at once, but there the charge +1 lies 0.01 eV higher, so near that a negative U isn't shown.", "At a charge of +2, its 3 nearest Bi (at first 2.85 Å away) move about 0.15 Å outwards, and its 3 nearest K (at first 3.16 Å away) move about 0.1 Å outwards. At a charge of 0, its 3 nearest Bi (at first 2.85 Å away) move about 0.15 Å inwards, and its 3 nearest K (at first 3.16 Å away) move about 0.05 Å outwards.", "At a charge of 0 the defect can capture a hole from the valence-band top, which frees 1.40 eV. The atoms then move, by 4.6 amu^½ Å in mass-weighted distance, and give 0.55 eV to phonons, so the emission peaks at 0.85 eV. Of that relaxation, 0.17 eV is the correction for the cell's size, mostly for the ions' polarisation beyond it. The motion and its forces are only those within the cell. By the forces that set off that motion, the phonons' mean energy is 17 meV, and so the Huang–Rhys factor is 32. That makes the band 0.23 eV wide at half its height in the cold, and 0.40 eV at 300 K. The two states' parabolas cross 0.33 eV up, which is the classical barrier to capture without light. Any error in HSE06's gap passes into these energies. This capture is at the level (+1/0), 1.40 eV above the valence-band top and 0.74 eV below the conduction-band bottom. That isn't among the levels above, since the state at a charge of +1 misses being stable by 0.01 eV where it comes nearest. In that state, with one unpaired electron and 77% of the atoms' spin on three Bi and three S, its 3 nearest Bi (at first 2.85 Å away) move by under 0.05 Å on average, and its 3 nearest K (at first 3.16 Å away) move about 0.05 Å outwards. Stiff modes rule the phonons' mean energy, so the Huang–Rhys factor is a lower bound. In our tests in GaN, this method's emission peaks were 0.15 to 0.9 eV too low.", "No run was made at a negative charge, since the search stops where PBEsol shows no level of the defect's own for more electrons, so such a state isn't ruled out.", "With the Fermi level less than 0.74 eV above the valence-band top its energy is below zero, so it would form until it had pushed the Fermi level back.", "The remaining notes are on the crystal's structure and ground state.", "Learned potentials relaxed some other structures of this formula and put them higher, and DFT didn't calculate them, so one may still be lower."]}, "run_times": {"this_property": ["Our DFT code, r²SCAN single point, 2 runs (4 atoms): 4 s (100 k-points) and 6 s (392 k-points) on 4 vCPUs (AMD EPYC).", "Our DFT code, r²SCAN single point with band energies, 4 runs (4 atoms, 100 k-points): from 4 s (bands at 15 k-points) to 7 s (bands at 69 k-points) on 4 vCPUs (AMD EPYC), summing to 22 s.", "Our DFT code, HSE06 single point with band energies (4 atoms, 100 k-points, bands at 5 k-points): 34 s on 16 vCPUs (AMD EPYC).", "Our DFT code, r²SCAN single point with band energies (4 atoms, 196 k-points, bands at 4 k-points): 7 s on 4 vCPUs (AMD EPYC).", "Our DFT code, r²SCAN DFPT Γ-point phonons, permittivity and Born charges with their ground state (4 atoms, 196 k-points, further k-points of its own for the field's response): 22 s on 4 vCPUs (AMD EPYC).", "Our DFT code, r²SCAN DFPT Γ-point phonons with their ground state (4 atoms, 578 k-points): 13 s on 16 vCPUs (AMD EPYC).", "pydefect, finite-size charge corrections, 8 runs: 2 to 3 s each on 4 vCPUs, summing to 17 s.", "Its runs, timed or not, include those on the perfect crystal, and any on an element, but not those behind its hull of competing phases."]}}